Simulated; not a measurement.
{"formula": "Ta2VO6", "space_group": "P4_2/mnm", "property": "band gap", "method": {"name": "HSE06, without phonons or spin–orbit coupling, but for the values that name the coupling", "program": "dft", "known_error": "In our tests on seven magnetic oxides of Ti or V, HSE06's gap was 0.9 to 2.2 eV wider than the measured one."}, "notes": ["Whether the gap is direct is judged in the zone of the magnetic cell, which is twice as large as the crystal's primitive cell and folds its bands.", "HSE06 can hold up moments and open a false gap in a compound that is really a metal, as many with one d electron or a mixed valence are.", "That is with the moments along c, and is only an estimate, since a magnet's band edges may be other states in the two methods.", "The remaining notes are on the crystal's structure and ground state.", "r²SCAN+U can choose the wrong magnetic order, or give one to a crystal that really has none."], "caution": "The crystal's structure or ground state is in some doubt; see the notes after the results.", "structure": {"cell": {"a": 4.778, "c": 9.149}, "sites": [["Ta", "4e", 0, 0, 0.3306], ["V", "2a", 0, 0, 0], ["O", "4f", 0.313, 0.313, 0], ["O", "8j", 0.2951, 0.2951, 0.3233]], "relaxed_in": "r²SCAN+U (U = 1 eV on V)", "starting_structure": "a measured one from the Crystallography Open Database"}, "values": {"band_gap_eV": 1.57, "gap_type": "indirect, but nearly direct", "least_direct_gap_eV": 1.59, "band_gap_with_spin_orbit_eV": 1.57, "sizes_of_the_largest_moments_within_atomic_spheres_μB": {"V": 2.17}}, "ground_state": {"method": "r²SCAN+U", "program": "dft", "energy_above_hull_meV_per_atom": 0, "band_gap_eV": 0.85, "band_gap_with_spin_orbit_eV": 0.85, "magnetic_order": "antiferromagnetic"}, "notes_on_the_results": {"notes": ["Spin–orbit coupling doesn't change the gap in r²SCAN+U on this structure, and so is taken not to change HSE06's.", "The remaining notes are on the crystal's structure and ground state.", "Its volume ends 5% larger than in the measured structure from which it began, which is beyond the usual error.", "The lowest calculated mixture of competing phases rests on the fitted energy of V, with which that metal's compounds are usually off by 0.1 eV for each of its atoms, and seldom by over 0.3. Alloys and other metal-rich compounds of V are left out in r²SCAN+U, and one of them might lower the mixture."]}, "run_times": {"this_property": ["HSE06 single point with band energies (36 atoms, 45 k-points, bands at 2 k-points, spin-polarised): 5.2 min on 32 vCPUs (AMD EPYC)."]}}